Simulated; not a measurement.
{"formula": "Zr2PdGe2", "space_group": "P4/mbm", "property": "plasma frequency and Fermi velocity", "method": {"name": "r²SCAN", "program": "The DFT code and BoltzTraP2 26.3.1", "known_error": "In our tests on 28 metals, its plasma frequencies missed the measured ones by 13% in the median and were mostly too high, most of all in the magnets Fe and FeSn, at 1.7 and 2.6 times the measured."}, "notes": ["BoltzTraP2 interpolated the bands from 120 irreducible k-points. The sums over the Fermi surface are at 300 K, without spin–orbit coupling. The plasma frequency is Drude's, unscreened. All electrons are taken to have one mean free path λ, which isn't calculated. Correlations that make electrons heavier are left out."], "structure": {"cell": {"a": 6.632, "c": 4.064}, "sites": [["Zr", "4g", 0.1732, 0.6732, 0], ["Pd", "2b", 0, 0, 0.5], ["Ge", "4h", 0.3677, 0.8677, 0.5]], "relaxed_in": "r²SCAN", "starting_structure": "a calculated one from the Alexandria database"}, "values": {"plasma_frequency_eV": 2.51, "rms_fermi_velocity_1e5_m_per_s": 2.63, "resistivity_times_mean_free_path_1e-16_ohm_m2": 25.2, "lowest_plasma_frequency_eV": 2.39, "highest_plasma_frequency_eV": 2.56, "resistivity_times_mean_free_path_along_best_axis_1e-16_ohm_m2": 24.9, "resistivity_times_mean_free_path_along_worst_axis_1e-16_ohm_m2": 25.9}, "ground_state": {"method": "r²SCAN", "program": "dft", "energy_above_hull_meV_per_atom": 89, "magnetic_order": "none"}, "notes_on_the_results": {"notes": ["The plasma frequency is 2.56 eV in the ab plane and 2.39 along c, with a root mean square of 2.51. On their own k-mesh, these sums have 0.62 states per eV and atom at the Fermi level.", "The resistivity times λ is 24.9 × 10⁻¹⁶ Ω m² in the ab plane and 25.9 along c, with a harmonic mean of 25.2."]}, "run_times": {"this_property": ["r²SCAN single point with band energies (10 atoms, 250 k-points, bands at 54 k-points): 27 s on 4 vCPUs (Intel Xeon).", "r²SCAN single point with band energies, 2 runs (10 atoms, 250 k-points): 11 s (bands at 120 k-points) and 26 s (bands at 320 k-points) on 16 vCPUs (Intel Xeon).", "BoltzTraP2, band interpolation and Boltzmann transport, 2 runs (10 atoms, 6 bands): 4 s (54 irreducible k-points) and 4 s (120 irreducible k-points) on 4 vCPUs (Intel Xeon).", "Together these used 12 vCPU-minutes."]}}